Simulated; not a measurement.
{"formula": "Ca6AgIn2", "space_group": "P-3m1", "property": "plasma frequency and Fermi velocity", "method": {"name": "r²SCAN", "program": "The DFT code and BoltzTraP2 26.3.1", "known_error": "In our tests on 28 metals, its plasma frequencies missed the measured ones by 13% in the median and were mostly too high, most of all in the magnets Fe and FeSn, at 1.7 and 2.6 times the measured."}, "notes": ["BoltzTraP2 interpolated the bands from 700 irreducible k-points. The sums over the Fermi surface are at 300 K, without spin–orbit coupling. The plasma frequency is Drude's, unscreened. All electrons are taken to have one mean free path λ, which isn't calculated. Correlations that make electrons heavier are left out.", "These are the figures of the magnetic order that is given, and can change much with that order."], "caution": "Some of these results are doubtful; see the notes after them.", "structure": {"cell": {"a": 5.556, "c": 10.436}, "sites": [["Ca", "2c", 0, 0, 0.2805], ["Ca", "2d", "1/3", "2/3", 0.08], ["Ca", "2d", "1/3", "2/3", 0.4304], ["Ag", "1a", 0, 0, 0], ["In", "2d", "1/3", "2/3", 0.7447]], "relaxed_in": "r²SCAN", "starting_structure": "a calculated one from the Alexandria database"}, "values": {"plasma_frequency_eV": 1.26, "rms_fermi_velocity_1e5_m_per_s": 3.21, "resistivity_times_mean_free_path_1e-16_ohm_m2": 111, "lowest_plasma_frequency_eV": 1.21, "highest_plasma_frequency_eV": 1.34, "resistivity_times_mean_free_path_along_best_axis_1e-16_ohm_m2": 101, "resistivity_times_mean_free_path_along_worst_axis_1e-16_ohm_m2": 116, "spin_polarisation_of_current_percent": 19}, "ground_state": {"method": "r²SCAN", "program": "dft", "energy_above_hull_meV_per_atom": 40, "magnetic_order": "ferromagnetic", "kind_of_order_is_decided_in_this_method": false}, "notes_on_the_results": {"notes": ["The plasma frequency is 1.21 eV in the ab plane and 1.34 along c, with a root mean square of 1.26.", "The resistivity times λ is 116 × 10⁻¹⁶ Ω m² in the ab plane and 101 along c, with a harmonic mean of 111.", "The mean plasma frequency is 0.97 eV for the majority spin and 0.80 eV for the minority spin, which add in squares. In these sums the two spins have 0.08 and 0.10 states per eV and atom, with root-mean-square velocities of 3.72 and 2.74 × 10⁵ m/s. With one relaxation time, the current's spin polarisation is 19%, in favour of the majority spin.", "In this method it has few carriers, whose number rests on a slight overlap of the bands, so these figures are only rough.", "The remaining notes are on the crystal's structure and ground state.", "Another structure of this formula, one from Alexandria in space group P4_2/mnm, lies 24 meV per atom below the crystal.", "The magnetic order is undecided, since a rougher run with opposed spins, which are slight within the atomic spheres, ended near or below parallel spins and wasn't followed up. DFT often gives a metal weak moments that the real one lacks, so this one's may not be real."]}, "run_times": {"this_property": ["r²SCAN single point with band energies, 7 runs (9 atoms, 375 k-points, spin-polarised): from 16 s (bands at 44 k-points) to 41 s (bands at 320 k-points) on 16 vCPUs, summing to 3.2 min.", "BoltzTraP2, band interpolation and Boltzmann transport, 4 runs (9 atoms): from 3 s (10 bands, 44 irreducible k-points) to 5 s (10 bands, 700 irreducible k-points) on 4 vCPUs (Intel Xeon), summing to 14 s.", "Together these used 52 vCPU-minutes."]}}